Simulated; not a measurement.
{"formula": "Sc3Mg2Pd3", "space_group": "P6_3/mcm", "property": "relaxed structure and formation energy", "method": {"name": "r²SCAN", "program": "dft", "known_error": "On alloys and other crystals with few anions or none in our tests, it missed measured formation enthalpies by 0.05 eV per atom and volumes by 1.5% on average. Its competing phases and elements may have used any of our builds. Put on one zero, their energies agreed within 0.13 meV per atom in nine of ten, but about one magnetic run in fifty ended in another state."}, "notes": ["A learned potential took the relaxation's first steps, and DFT finished it. No distortion of lower symmetry was looked for, except any that an order of spins or orbitals brings, so the crystal may be unstable against one.", "The hull is built from a list of measured and predicted phases of these elements, in the same method. Most of those were relaxed by a learned potential and then loosely by DFT, which in a few left the potential's cell as it was.", "In our tests the cohesive energies of 22 transition metals missed by 0.4 eV per atom on average, and a compound carries its elements' errors in proportion.", "The states at the Fermi level are averaged over about 0.1 eV.", "The formation energy is relative to hcp Sc (ferromagnetic in r²SCAN, unlike the real metal; the moments lower that metal by about 40 meV per Sc atom), hcp Mg and fcc Pd (ferromagnetic in r²SCAN, unlike the real metal; the moments lower that metal by about 10 meV per Pd atom).", "Our list of phases has no other structure of this formula, so none was compared."], "structure": {"cell": {"a": 7.931, "c": 5.509}, "sites": [["Sc", "6g", 0.2508, 0, 0.25], ["Mg", "4d", "1/3", "2/3", 0], ["Pd", "6g", 0.6026, 0, 0.25]], "relaxed_in": "r²SCAN", "before_relaxation": {"source": "a calculated one from the Alexandria database", "space_group": "P6_3/mcm", "cell": {"a": 7.976, "c": 5.521}, "sites": [["Sc", "6g", 0.2497, 0, 0.25], ["Mg", "4d", "1/3", "2/3", 0], ["Pd", "6g", 0.6034, 0, 0.25]]}}, "values": {"formation_energy_eV_per_atom": -0.693, "energy_above_hull_meV_per_atom": 1, "cohesive_energy_eV_per_atom": 4.17, "band_gap_eV": 0.0, "states_at_fermi_level_per_eV_per_atom": 0.84, "unenhanced_sommerfeld_coefficient_mJ_per_K2_per_mol_of_atoms": 1.98, "density_g_per_cm3": 5.56, "volume_Å3_per_atom": 18.76, "magnetic_order": "none", "dimensions_of_bonding": 3, "is_polar": false, "nearest_neighbours_Å": {"Mg–Mg": 2.75, "Sc–Pd": 2.76}, "neighbours": {"Sc": "5 Pd (2 at 2.76, 1 at 2.79 and 2 at 2.99 Å), 4 Mg at 3.32 Å and 6 Sc (4 at 3.40 and 2 at 3.44 Å)", "Mg": "2 Mg at 2.75 Å, 6 Pd at 2.79 Å and 6 Sc at 3.32 Å", "Pd": "5 Sc (2 at 2.76, 1 at 2.79 and 2 at 2.99 Å), 4 Mg at 2.79 Å and 2 Pd at 3.20 Å"}, "lowest_mixture_of_other_formulas": [{"formula": "Sc2MgPd2", "space_group": "P4/mbm", "share_of_atoms": 0.893, "formation_energy_eV_per_atom": -0.738, "structure_is_from": "OQMD"}, {"formula": "ScMg4Pd", "space_group": "Cmmm", "share_of_atoms": 0.107, "formation_energy_eV_per_atom": -0.326, "structure_is_by_analogy": true}], "energy_above_that_mixture_meV_per_atom": 1}, "notes_on_the_results": {"notes": ["The relaxed crystal is itself among the listed phases, one from Alexandria.", "No lower state came from starting with parallel or opposed spins."]}, "run_times": {"relaxation_and_ground_state": ["The learned potential PET-MAD, first guess at the structure, which DFT may not use (16 atoms): 17 s on 4 vCPUs (AMD EPYC).", "r²SCAN single point, 14 runs (16 atoms): from 7 s (175 k-points, light settings) to 97 s (175 k-points, spin-polarised, light settings) on 4 vCPUs, summing to 7.3 min.", "r²SCAN single point, 3 runs (spin-polarised, light settings): from 9 s to 38 s (both of those: 16 atoms, 175 k-points) on 16 vCPUs, summing to 77 s.", "r²SCAN single point (32 atoms, 126 k-points, spin-polarised, light settings): 4 s on one H100 GPU.", "r²SCAN relaxation (16 atoms, 175 k-points, 6 steps): 39 s on 4 vCPUs (AMD EPYC).", "r²SCAN single point with band energies (16 atoms, 175 k-points, bands at 96 k-points): 30 s on 4 vCPUs (AMD EPYC 9R45).", "Together these used 55 vCPU-minutes and 4 s of an H100."]}}